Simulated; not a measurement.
{"formula": "CuAu2F8", "space_group": "P2_1/c", "property": "relaxed structure and formation energy", "method": {"name": "r²SCAN+U (U = 3 eV on Cu)", "program": "our DFT code", "known_error": "On oxides, oxysalts and halides of mono- and divalent Cu in our tests, each left out of the fit of its elements' energies, it missed measured formation enthalpies by 0.02 eV per atom on average. Its competing phases and elements may have used one too. Put on one zero, their energies agreed within 0.13 meV per atom in nine of ten, but about one magnetic run in fifty ended in another state."}, "notes": ["A learned potential took the relaxation's first steps, and DFT finished it. No distortion of lower symmetry was looked for, except any that an order of spins or orbitals brings, so the crystal may be unstable against one.", "The values with spin–orbit coupling rest on a further run, with no atom moved and the spins started along c. All the others leave it out. In our tests on six compounds, our DFT code and VASP differed by 0.01 eV per atom on average in the coupling's effect on the formation energy.", "The hull is built from a list of measured and predicted phases of these elements, in the same method. Most of those were relaxed by a learned potential and then loosely by DFT, which in a few left the potential's cell as it was.", "The energies of the metals with a U, and of O₂, F₂ and Cl₂, each have a shift that is fitted to measured formation enthalpies.", "A label such as F1 counts that element's sites, in the structure's order.", "The formation energy is relative to Cu's fitted energy, fcc Au and F₂'s fitted energy.", "Our list of phases has no other structure of this formula, so none was compared.", "In our tests on five chlorides and bromides, the gap in r²SCAN with a U was up to 1.5 eV too narrow. We have tested no fluoride, whose gap may be several eV too narrow.", "With spin–orbit coupling a gap in r²SCAN+U is usually too narrow, so it needn't be nearer the real one than the gap without.", "r²SCAN+U can choose the wrong magnetic order, or give one to a crystal that really has none.", "Where Cu is beyond divalent, the gap and the moments can be false: r²SCAN with a U gave both to LaCuO₃, whose films are paramagnetic metals (Wang et al., arXiv:2504.07369, 2025)."], "caution": "Some of these results are doubtful; see the notes after them.", "values": {"formation_energy_eV_per_atom": -1.392, "energy_above_hull_meV_per_atom": 0, "band_gap_eV": 2.11, "gap_is_direct": false, "least_direct_gap_eV": 2.17, "density_g_per_cm3": 6.7, "volume_Å3_per_atom": 13.74, "magnetic_order": "ferromagnetic", "kind_of_order_is_decided_in_this_method": false, "net_moment_μB_per_formula_unit": 1.0, "formation_energy_with_spin_orbit_eV_per_atom": -1.413, "band_gap_with_spin_orbit_eV": 1.92, "dimensions_of_bonding": 3, "is_polar": false, "nearest_neighbours_Å": {"Au–F": 1.9, "Cu–F": 1.92}, "neighbours": {"Cu": "6 F (2 at 1.92, 2 at 1.95 and 2 at 2.25 Å) [CuF₆ octahedron, uneven bonds, angles 83 to 97°]", "Au": "4 F at 1.90 to 1.98 Å [AuF₄ square]", "F1": "1 Cu at 1.95 Å and 1 Au at 1.96 Å (Cu–F–Au 126°)", "F2": "1 Au at 1.90 Å", "F3": "1 Au at 1.93 Å and 1 Cu at 2.25 Å (Au–F–Cu 125°)", "F4": "1 Cu at 1.92 Å and 1 Au at 1.98 Å (Cu–F–Au 136°)"}, "shortest_distances_of_other_pairs_Å": {"Cu–Au": 3.49, "Au–Au": 3.93}, "lowest_mixture_of_other_formulas": [{"formula": "CuAuF5", "space_group": "P-1", "share_of_atoms": 0.636, "formation_energy_eV_per_atom": -1.494, "structure_is_from": "the Materials Project"}, {"formula": "AuF3", "space_group": "P6_122", "share_of_atoms": 0.364, "formation_energy_eV_per_atom": -1.168, "structure_is_from": "the Materials Project"}], "energy_above_that_mixture_meV_per_atom": -16}, "structure": {"cell": {"a": 5.321, "b": 10.872, "c": 7.61, "beta": 136.65}, "sites": [["Cu", "2a", 0, 0, 0], ["Au", "4e", 0.2345, 0.1829, 0.7603], ["F", "4e", 0.0851, 0.027, 0.7927], ["F", "4e", 0.0805, 0.7263, 0.2488], ["F", "4e", 0.3748, 0.162, 0.2282], ["F", "4e", 0.4485, 0.5918, 0.7437]], "relaxed_in": "r²SCAN+U (U = 3 eV on Cu)", "before_relaxation": {"source": "a guess, made by putting other elements into another crystal's structure, and relaxing or resizing it with learned potentials", "space_group": "P2_1/c", "cell": {"a": 5.246, "b": 10.885, "c": 7.357, "beta": 134.1}, "sites": [["Cu", "2a", 0, 0, 0], ["Au", "4e", 0.2405, 0.189, 0.7639], ["F", "4e", 0.0835, 0.0305, 0.7852], ["F", "4e", 0.0854, 0.7226, 0.2466], ["F", "4e", 0.3809, 0.1537, 0.2329], ["F", "4e", 0.4269, 0.5983, 0.7283]]}}, "notes_on_the_results": {"notes": ["The lowest orders that were compared lie within 1 meV per magnetic atom of each other, so in this method the crystal would order only below about 10 K, if at all, unless other pairs of spins couple more strongly.", "Through its 6 F, Cu shares corners with 6 Au. Through its 4 F, Au shares corners with 3 Cu.", "The magnetic order is undecided, since the lowest states are too close to rank with confidence.", "Occupations of the d shells' natural orbitals, out of 1 for each spin, with U = 3 eV on Cu: Cu, majority 0.99 × 5 and minority 1.00, 0.99 × 3, 0.20.", "The electrons with a U may settle in several states, and this is the lowest that a search found in this cell.", "The band gap runs from the top of the valence bands at the zone-boundary point k = (0.5, 0, −1) in the majority spin to the bottom of the conduction bands at the zone-boundary point k = (0, 0, 0.5) in the other. The least direct gap within one spin lies at a point near k = (0.01, 0.12, 0.43). Here k is in the reciprocal axes of the conventional cell."]}, "run_times": {"relaxation_and_ground_state": ["The learned potential PET-MAD, first guess at the structure, which DFT may not use (22 atoms): 14 s on 4 vCPUs (AMD EPYC).", "Our DFT code, r²SCAN+U single point, 11 runs (22 atoms): from 13 s (18 k-points, light settings) to 44 s (40 k-points, spin-polarised) on 4 vCPUs (AMD EPYC), summing to 4.7 min.", "Our DFT code, r²SCAN+U single point, 9 runs (spin-polarised): from 16 s (44 atoms, 12 k-points, light settings) to 98 s (44 atoms, 64 k-points) on 16 vCPUs (AMD EPYC), summing to 5.4 min.", "Our DFT code, r²SCAN+U search for the lowest filling of the orbitals, 2 runs (22 atoms, 8 k-points, spin-polarised, light settings): 27 s to 3.3 min each on 4 vCPUs (AMD EPYC).", "Our DFT code, r²SCAN+U relaxation (22 atoms, 40 k-points, spin-polarised, 7 steps): 27 s on 16 vCPUs (AMD EPYC).", "Our DFT code, r²SCAN+U single point with band energies, 4 runs (22 atoms, spin-polarised): from 15 s (18 k-points, bands at 17 k-points) to 39 s (128 k-points, bands at 56 k-points) on 16 vCPUs (AMD EPYC), summing to 2.0 min.", "Our DFT code, r²SCAN+U+SOC single point with band energies, 2 runs (22 atoms, 18 k-points): 2.2 min (bands at 17 k-points) and 19 min (with a search for the band edges over many further k-points) on 16 vCPUs (AMD EPYC).", "Together these used 8.3 vCPU-hours."]}}